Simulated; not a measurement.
{"formula": "CaMgZn17", "space_group": "R3m", "property": "orbital make-up of the electronic states", "method": {"name": "r²SCAN, with Löwdin's projections of the states", "program": "our DFT code", "known_error": "In our tests on 61 crystals, our DFT code and VASP agreed within 0.05 eV on a centre and 1 point on a share nine times in ten, but another choice of orbitals often changes a share by 10 to 60% of itself, and typically moves a centre by 0.1 eV, or by 0.3 for an early metal's d and 0.7 for a metal's p."}, "notes": ["Our DFT code projects the states on free atoms' orbitals, made orthogonal by Löwdin's method, and our own script averages over energy, so counts and shares are approximate.", "A shell's centre is the mean energy of the middle 80% of its filled states, over all its element's atoms, and its marks are the means around their 10% and 90% points. Its count includes its share of the bonds, so a formally empty shell has one too.", "In our tests against measurement (in arXiv:1505.05245 and arXiv:2007.11150), r²SCAN put the d states of Zn and Cd 1.6 to 3.2 eV too high.", "Energies are from the Fermi level, and states are counted down to −17 eV. A shell may have gaps between its marks, so its centre is a mean and needn't be a level. Weight in a distant band can pull a mark far out, and the centre too.", "Densities of states are of both spins, and are converged to about 5%, except beside narrow peaks and in dips. Those at the Fermi level are averaged over about 0.1 eV, so beside a steep edge they take in its tail.", "The empty d shell of Ca is projected on for the shares, and not for the counts.", "The d shell of Ca is wide enough to take in part of the neighbours' states, so its weight at the Fermi level can be too high."], "caution": "Some of these results are doubtful; see the notes after them.", "structure": {"cell": {"a": 8.875, "c": 12.956}, "sites": [["Ca", "3a", 0, 0, 0], ["Mg", "3a", 0, 0, 0.3095], ["Zn", "3a", 0, 0, 0.5544], ["Zn", "3a", 0, 0, 0.7576], ["Zn", "9b", 0.1657, 0.8343, 0.1463], ["Zn", "9b", 0.1703, 0.8297, 0.4972], ["Zn", "9b", 0.1719, 0.8281, 0.8401], ["Zn", "18c", 0.0347, 0.3641, 0.3278]], "relaxed_in": "r²SCAN", "starting_structure": "a calculated one from the Alexandria database"}, "values": {"filled_shells": {"Zn 3d": {"electrons_per_atom": 10.0, "centre_eV": -7.86, "lower_mark_eV": -8.6, "upper_mark_eV": -7.3}}, "states_at_the_fermi_level_per_eV_per_atom": 0.27, "mean_states_per_eV_per_atom_in_ranges_from_the_fermi_level": {"−1.5 to 0 eV": 0.28, "−0.3 to 0 eV": 0.3, "0 to 0.3 eV": 0.23, "0 to 1.5 eV": 0.23}, "shares_at_the_fermi_level_percent": {"Ca 3d": 12, "Zn 3d": 2, "the rest": 86}, "states_at_the_fermi_level_per_eV_per_atom_of_its_element": {"Ca 3d": 0.63, "Zn 3d": 0.007}}, "ground_state": {"method": "r²SCAN", "program": "our DFT code", "energy_above_hull_meV_per_atom": 57, "magnetic_order": "none"}, "notes_on_the_results": {"notes": ["Within 1.5 eV of the Fermi level the density of states, per eV and atom and averaged over about 0.1 eV, is highest (0.32) at −0.10 eV. Within 1.5 eV of the Fermi level it is lowest (0.19) at +0.60 eV.", "The rest of the states lies in shells that aren't named, such as most elements' outer s, or in no orbital, as between the atoms. At the Fermi level it is so large that the named shells are a poor description. Most metals' empty p shells aren't projected on, so their neighbours' counts and shares take in part of that weight."]}, "run_times": {"this_property": ["Our DFT code, r²SCAN single point with density of states, 2 runs (19 atoms, 6×6×6 k-mesh, 10×10×10 k-mesh for the density of states): 52 s each on 16 vCPUs (AMD EPYC).", "Of these, the runs added for the analysis of the shells (methods run: r²SCAN) used 14 vCPU-minutes.", "Of these, the runs added for the analysis of the Fermi level (methods run: r²SCAN) used 14 vCPU-minutes.", "A calculation may also rest on runs that weren't added for it."]}}